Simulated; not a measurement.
{"formula": "Cr5B3", "space_group": "I4/mcm", "property": "formation and cohesive energy", "units": {"formation energy": "eV per atom", "cohesive energy": "eV per atom"}, "notes": ["These energies are for 0 K, without zero-point motion, and without spin–orbit coupling unless their method names it.", "The starting structure is a calculated one from the Materials Project, with 16 atoms in the primitive cell.", "Each ground state has the lowest of a few collinear magnetic orders, which needn't be the real crystal's.", "A method without structure_from relaxed the crystal itself. Its time sums all of its runs on this crystal, with any search of magnetic orders. A method with structure_from starts from that ground state, whose runs its time leaves out, and so does one with relaxed_again_from, which then relaxes the crystal by its own method. Runs on elements and free atoms, which many crystals share, are mostly left out too. Machines differ, so like runs' times can differ severalfold. K-points are counted before symmetry."], "calculated": {"learned potentials": [{"method": "MACE-MPA-0 (a learned potential that was trained on PBE), at its own relaxed structure and not DFT's", "program": "UPET 0.3.1; MACE 0.3.16; ASE 3.30", "values": {"formation energy": -0.422}, "vCPU_hours": 0.23, "longest_run": "The learned potentials MACE-MPA-0, PET-MAD, PET-OMat and PET-OMATPES, relaxation in each (16 atoms): 32 s on 4 vCPUs (AMD EPYC)", "time_is_shared_with": ["PET-OMATPES", "PET-OMat"]}, {"method": "PET-OMat (a learned potential that was trained on PBE), at its own relaxed structure and not DFT's", "program": "UPET 0.3.1; MACE 0.3.16; ASE 3.30", "values": {"formation energy": -0.45}, "vCPU_hours": 0.23, "longest_run": "The learned potentials MACE-MPA-0, PET-MAD, PET-OMat and PET-OMATPES, relaxation in each (16 atoms): 32 s on 4 vCPUs (AMD EPYC)", "time_is_shared_with": ["PET-OMATPES", "MACE-MPA-0"]}, {"method": "PET-OMATPES (a learned potential that was trained on r²SCAN), at its own relaxed structure and not DFT's", "program": "UPET 0.3.1; MACE 0.3.16; ASE 3.30", "notes": ["In our tests against r²SCAN, PET-OMATPES's formation energies were typically 0.2 eV too low for each Cr (with a scatter of 0.15)."], "values": {"formation energy": -0.431}, "vCPU_hours": 0.23, "longest_run": "The learned potentials MACE-MPA-0, PET-MAD, PET-OMat and PET-OMATPES, relaxation in each (16 atoms): 32 s on 4 vCPUs (AMD EPYC)", "time_is_shared_with": ["PET-OMat", "MACE-MPA-0"]}], "the local density approximation": [{"method": "LDA", "program": "our DFT code", "notes": ["Its PAW files were made for PBE, and in tests two programs' LDA formation energies typically differed by 0.01 eV per atom, and by 0.02 in oxides."], "values": {"formation energy": -0.464}, "magnetic_order": "none", "vCPU_hours": 0.33, "longest_run": "Our DFT code, LDA single point (32 atoms, 128 k-points, spin-polarised, light settings): 24 s on 4 vCPUs (AMD EPYC)"}], "GGAs": [{"method": "AM05", "program": "VASP 6.6.1", "values": {"formation energy": -0.485}, "magnetic_order": "none"}, {"method": "BLYP", "program": "our DFT code", "values": {"formation energy": -0.311}, "magnetic_order": "none", "vCPU_hours": 0.39, "longest_run": "Our DFT code, BLYP single point (16 atoms, 200 k-points, spin-polarised, light settings): 25 s on 4 vCPUs (AMD EPYC)"}, {"method": "PBE", "program": "VASP 6.6.1", "values": {"formation energy": -0.421}, "magnetic_order": "none"}, {"method": "PBE", "program": "our DFT code", "values": {"formation energy": -0.423}, "magnetic_order": "none", "vCPU_hours": 0.54, "longest_run": "Our DFT code, PBE single point (16 atoms, 200 k-points, spin-polarised, light settings): 36 s on 16 vCPUs (Intel Xeon)"}, {"method": "PBEsol", "program": "our DFT code", "values": {"formation energy": -0.468}, "magnetic_order": "none", "vCPU_hours": 0.38, "longest_run": "Our DFT code, PBEsol single point (16 atoms, 200 k-points, spin-polarised, light settings): 16 s on 4 vCPUs (AMD EPYC)"}, {"method": "PBEsol", "program": "VASP 6.6.1", "values": {"formation energy": -0.468}, "magnetic_order": "none"}, {"method": "revPBE", "program": "our DFT code", "values": {"formation energy": -0.408}, "magnetic_order": "none", "vCPU_hours": 0.4, "longest_run": "Our DFT code, revPBE single point (32 atoms, 128 k-points, spin-polarised, light settings): 26 s on 4 vCPUs (AMD EPYC)"}, {"method": "RPBE", "program": "our DFT code", "values": {"formation energy": -0.401}, "magnetic_order": "none", "vCPU_hours": 0.41, "longest_run": "Our DFT code, RPBE single point (32 atoms, 128 k-points, spin-polarised, light settings): 25 s on 4 vCPUs (AMD EPYC)"}], "GGAs with dispersion forces": [{"method": "BEEF-vdW", "program": "VASP 6.6.1", "values": {"formation energy": -0.401}, "magnetic_order": "none"}, {"method": "optB86b-vdW", "program": "VASP 6.6.1", "values": {"formation energy": -0.427}, "magnetic_order": "none"}, {"method": "optB88-vdW", "program": "VASP 6.6.1", "values": {"formation energy": -0.382}, "magnetic_order": "none"}, {"method": "PBE+D3", "program": "our DFT code", "values": {"formation energy": -0.458}, "magnetic_order": "none", "vCPU_hours": 0.42, "longest_run": "Our DFT code, PBE+D3 single point (16 atoms, 200 k-points, spin-polarised, light settings): 17 s on 4 vCPUs (AMD EPYC)"}, {"method": "rev-vdW-DF2", "program": "VASP 6.6.1", "values": {"formation energy": -0.422}, "magnetic_order": "none"}, {"method": "revPBE+D3", "program": "our DFT code", "values": {"formation energy": -0.483}, "magnetic_order": "none", "vCPU_hours": 0.42, "longest_run": "Our DFT code, revPBE+D3 single point (16 atoms, 200 k-points, spin-polarised, light settings): 17 s on 4 vCPUs (AMD EPYC)"}, {"method": "rVV10", "program": "VASP 6.6.1", "values": {"formation energy": -0.375}, "magnetic_order": "none"}, {"method": "vdW-DF-cx", "program": "VASP 6.6.1", "values": {"formation energy": -0.449}, "magnetic_order": "none"}, {"method": "vdW-DF2", "program": "VASP 6.6.1", "values": {"formation energy": -0.273}, "magnetic_order": "none"}, {"method": "vdW-DF3-opt2", "program": "VASP 6.6.1", "values": {"formation energy": -0.425}, "magnetic_order": "none"}, {"method": "BEEF-vdW, with its ensemble's spread", "program": "VASP 6.6.1", "relaxed_again_from": "r²SCAN", "uncertainty_of_the_calculation": {"formation energy": 0.11}, "values": {"formation energy": -0.401}}], "meta-GGAs": [{"method": "LAK", "program": "VASP 6.6.1", "values": {"formation energy": -0.154}, "magnetic_order": "antiferromagnetic"}, {"method": "MS2", "program": "VASP 6.6.1", "values": {"formation energy": -0.252}, "magnetic_order": "none, undecided"}, {"method": "revTPSS", "program": "VASP 6.6.1", "notes": ["In our tests this functional took one or more elements, which it isn't run on, to energies that seem too low by over 0.1 eV per atom. A compound could do the same."], "values": {"formation energy": -0.459}, "magnetic_order": "none"}, {"method": "r²SCAN", "program": "our DFT code", "values": {"formation energy": -0.279, "cohesive energy": 4.78}, "magnetic_order": "none", "vCPU_hours": 2.5, "H100_GPU_hours": 0.0009, "longest_run": "Our DFT code, r²SCAN single point (32 atoms, 128 k-points, spin-polarised, light settings): 1.7 min on 4 vCPUs (Intel Xeon Platinum 8259CL)"}, {"method": "r²SCAN", "program": "VASP 6.6.1", "values": {"formation energy": -0.283, "cohesive energy": 4.76}, "magnetic_order": "none, undecided"}, {"method": "r²SCAN", "program": "ABINIT 10.8.3", "values": {"formation energy": -0.279}, "magnetic_order": "none"}, {"method": "r²SCAN+D3", "program": "our DFT code", "values": {"formation energy": -0.312}, "magnetic_order": "none", "vCPU_hours": 1.7, "longest_run": "Our DFT code, r²SCAN+D3 single point (16 atoms, 200 k-points, spin-polarised, light settings): 47 s on 16 vCPUs (AMD EPYC)"}, {"method": "r²SCAN+D4", "program": "our DFT code", "values": {"formation energy": -0.323}, "magnetic_order": "none", "vCPU_hours": 1.9, "longest_run": "Our DFT code, r²SCAN+D4 relaxation (16 atoms, 245 k-points, spin-polarised, 9 steps): 55 s on 16 vCPUs (Intel Xeon)"}, {"method": "r²SCAN+rVV10", "program": "our DFT code", "values": {"formation energy": -0.301, "cohesive energy": 5.01}, "magnetic_order": "none", "vCPU_hours": 1.8, "longest_run": "Our DFT code, r²SCAN+rVV10 single point (16 atoms, 200 k-points, spin-polarised, light settings): 32 s on 16 vCPUs (AMD EPYC)"}, {"method": "SCAN", "program": "VASP 6.6.1", "values": {"formation energy": -0.249}, "magnetic_order": "antiferromagnetic, undecided"}], "hybrid functionals": [{"method": "B3LYP", "program": "our DFT code", "values": {"formation energy": 0.106}, "magnetic_order": "ferrimagnetic", "vCPU_hours": 11, "H100_GPU_hours": 0.0009, "longest_run": "Our DFT code, B3LYP relaxation (16 atoms, 75 k-points, spin-polarised, 7 steps): 13 min on 16 vCPUs (AMD EPYC)"}, {"method": "HSE06", "program": "our DFT code", "values": {"formation energy": 0.106}, "magnetic_order": "ferrimagnetic", "vCPU_hours": 10, "H100_GPU_hours": 0.0009, "longest_run": "Our DFT code, HSE06 relaxation (16 atoms, 75 k-points, spin-polarised, 11 steps): 17 min on 16 vCPUs (AMD EPYC)"}, {"method": "HSE06+D3", "program": "our DFT code", "values": {"formation energy": 0.039}, "magnetic_order": "ferrimagnetic", "vCPU_hours": 6.8, "longest_run": "Our DFT code, HSE06+D3 relaxation (16 atoms, 75 k-points, spin-polarised, 5 steps): 5.7 min on 16 vCPUs (AMD EPYC)"}, {"method": "HSEsol", "program": "our DFT code", "values": {"formation energy": 0.028}, "magnetic_order": "ferrimagnetic", "vCPU_hours": 10, "H100_GPU_hours": 0.0009, "longest_run": "Our DFT code, HSEsol single point (16 atoms, 75 k-points, spin-polarised): 10 min on 16 vCPUs (Intel Xeon)"}, {"method": "PBE0", "program": "our DFT code", "values": {"formation energy": 0.143}, "magnetic_order": "ferrimagnetic", "vCPU_hours": 22, "H100_GPU_hours": 0.0009, "longest_run": "Our DFT code, PBE0 relaxation (16 atoms, 75 k-points, spin-polarised, 6 steps): 34 min on 16 vCPUs (AMD EPYC)"}, {"method": "r²SCAN0", "program": "our DFT code", "values": {"formation energy": 0.315}, "magnetic_order": "ferrimagnetic", "vCPU_hours": 12, "H100_GPU_hours": 0.0009, "longest_run": "Our DFT code, r²SCAN0 relaxation (16 atoms, 75 k-points, spin-polarised, 7 steps): 20 min on 16 vCPUs (Intel Xeon)"}, {"method": "r²SCANh", "program": "our DFT code", "values": {"formation energy": -0.026}, "magnetic_order": "ferrimagnetic", "vCPU_hours": 8.3, "H100_GPU_hours": 0.0009, "longest_run": "Our DFT code, r²SCANh relaxation (16 atoms, 75 k-points, spin-polarised, 8 steps): 11 min on 16 vCPUs (AMD EPYC)"}], "the RPA": [{"method": "RPA", "program": "VASP 6.6.1", "structure_from": "r²SCAN", "uncertainty_of_the_calculation": {"formation energy": 0.04, "cohesive energy": 0.08}, "notes": ["The RPA's orbitals, r²SCAN's and not PBEsol's, were chosen here partly because they matched measured energies and volumes slightly better, in tests that may have included this crystal."], "values": {"formation energy": -0.4, "cohesive energy": 4.77}}]}, "without_a_value": [{"methods": ["PBE+U in our DFT code"], "why": "Our set-up doesn't run it: PBE+U's Hubbard U and elements' energies were fitted to oxides, and don't hold in an alloy."}, {"methods": ["OFR2 in VASP"], "why": "Our set-up doesn't run it."}, {"methods": ["AFQMC on cohesion, on r²SCAN in our DFT code"], "why": "Our set-up doesn't run it: As it's set up here, AFQMC walks closed shells at one k-point, so it takes only an insulator without moments, and this crystal isn't one."}, {"methods": ["diffusion Monte Carlo on cohesion, on r²SCAN in our DFT code"], "why": "Our set-up doesn't run it: As it's set up here, diffusion Monte Carlo takes only an insulator without moments, and this crystal isn't one."}]}